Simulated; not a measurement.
{"title": "A matched pair for the selective deposition of HfO₂: Hf(NMe₂)₄, with IMe as the inhibitor, on Ru(0001) and on HfO₂", "precursor": "Hf(NMe₂)₄ [tetrakis(dimethylamido)hafnium]", "inhibitor": "IMe [1,3-dimethylimidazol-2-ylidene]", "co-reactant": "H₂O [water]", "series": ["Selective deposition: Hf(NMe₂)₄ [tetrakis(dimethylamido)hafnium], after each inhibitor, on two surfaces. The first is bare Ru(0001), and the second is amorphous HfO₂ with 6.7 OH per nm²"], "method": "Plane-wave PAW DFT, on periodic slabs. Learned potentials quenched any glass and proposed the poses and paths, and r²SCAN+rVV10 refined the lowest, so it gives the structures, bond lengths and charges. The other functionals' energies are single points on those structures, with hybrids only where the slab has a gap. A lower pose or path may exist, and only a few sorts of first reaction were searched. On a layer those were up to three sorts at what is left of the surface, and one attack on the inhibitor.", "known_errors": "Such calculations failed our test of whether they predict a measured selectivity. A kinetic rule, which we fixed beforehand, turned their energies into a call of growth on one surface, on the other, or with no selectivity. It was right for 22 of 50 published cases (44%), where always saying “no selectivity” is right for 25. Of the 25 selective cases it got 6 and had 3 backwards, and it called 9 of the other 25 selective. Where all the functionals agreed it was right for 19 of 38. On 24 further cases it got 11, as does that same guess. This tests the slabs, the energies and that rule together, and says nothing of any one energy's accuracy. The simpler comparisons of rates that are given here weren't tested themselves, and neither they nor the methods' agreement should be read as a forecast of whether or where a film grows. Each surface is one small, ideal patch, which is taken to stay as it is. A rate is that of the most reactive site that was found, however scarce, so a face with few such sites can seem as reactive as one with many. Steps, grain boundaries, dirt, later reactions, the precursor's decomposition in the gas and the growth of nuclei are left out, so a ratio of first steps' rates isn't a film's selectivity. This method's transition states missed our check against measurements: r²SCAN+rVV10 put 18 of 19, mostly of small molecules on silicon and metals, lower against the gas than experiments do, and was off by 0.38 eV on average (76% of their mean size, or 3.7 decades in a rate at 250 °C), and rev-vdW-DF2 by 0.30 eV (59%). A second check judged r²SCAN+rVV10's mean errors by pass marks that we fixed beforehand. Its measurements are mostly of small molecules, and its desorptions mostly of weakly bound ones, near 200 K. The 55 free-energy barriers to desorption from metals were 22% off, mostly too high, which passes, but is no better than guessing one value for all (rev-vdW-DF2 was 30% off, mostly too low, and misses). Without Au and Ag r²SCAN+rVV10's error is 32%, which would miss. The 31 on bare oxides and graphite were 18% off, which passes (rev-vdW-DF2 was 29% off, and misses). The 20 prefactors of desorption were 1.5 decades off, mostly too high, which only just passes, but is no better than guessing one value for all. The 16 free-energy barriers to a first reaction on metals were 26% off, mostly too low, which misses (rev-vdW-DF2 was 26% off, mostly too low, and misses). The 14 free-energy barriers to a layer's decomposition on metals were 51% off, mostly too high, which misses, and is no better than guessing one value for all (rev-vdW-DF2 was 50% off, and misses). The worst was four times too high, in a perfect layer that left its fragments no free site, and 3 more layers gave no value. The 10 chances that a precursor reacts at a collision were 4.2 decades off, too high in 8, which misses, and is no better than guessing one value for all (rev-vdW-DF2 was 4.0 decades off, too high in 8, and misses). About half of those references are our estimates from the dose that saturates a face, whereas the calculation is for its best site. The 12 chances that H₂ or CH₄ reacts at a collision with a metal were 1.6 decades off, too high in 12, which passes (rev-vdW-DF2 was 1.0 decades off, too high in 10, and passes). The 43 full layers' densities were 27% off, which misses. On metals the outcome was right for 42 of 43 molecules that react on heating, and 18 of 27 that leave whole, which misses. Another 5 of its slowest cases hadn't ended. No rate was checked for a precursor of Mo, Ru or Hf, on a native oxide, or for any precursor on a layer.", "definitions": "Energies are electronic ones, in eV, with no zero-point term. A binding energy, a top and a reaction energy count from the surface and the molecule apart, and are negative where they lie lower. A reaction's top is its highest saddle, or what stands in for one, and its products may lie higher still. Its barrier is that top above the whole molecule's bound state, as it's given. No barrier was searched between that state and the gas or a path's start, so the desorption barrier is taken as the binding's size. A reaction's values are those of the site where its path was followed, and its product may lie lower at another. A table of the fastest reaction's rates takes each method's own fastest at each temperature. But on a layer each reaction's way in from the gas was followed too, and gives the top where it's the harder step. A layer's loss counts from the intact layer, with any co-reactant apart. It's that of one of the better-held molecules, so a weaker one may go sooner, and the last ones later. A method that has no value for it is given r²SCAN+rVV10's in the fates. Those and the uptakes are a freshly dosed layer's, before any co-reactant. A star marks what is bound to the surface, and ·H a molecule or ligand that has taken up a hydrogen.", "rates": {"about": "Rates are by transition-state theory, from each named method's energies on r²SCAN+rVV10's structures, with a value for each temperature. The spread is the range of the methods' logarithms. rev-vdW-DF2 and optB88-vdW are close kin, so their agreement shows little. Gases are ideal, with their translation, rigid rotation, symmetry number and spin. Calculated vibrations are r²SCAN+rVV10's harmonic ones, of the whole molecule and of the surface's light atoms that it engages. A small imaginary one counts as real, and any under 50 cm⁻¹ is raised to that. Estimated vibrations come from a rule of ours, which turns a gas's rigid motions into soft vibrations and is fitted to calculated ones, so their prefactors are only typical ones. On 919 calculated states, most of them outside that fit, it misses the free energy's thermal part by 12% on average (about 13-fold in a rate at 280 °C), and by far more with bulky ligands, so it's shifted to match a like calculated state where there is one. For a bulky precursor that is bonded or reacting on an insulator's layer, that shift instead comes from fits of ours to how tightly its structure is held, made on about 4,000 calculated states. With each face left out in turn, they miss those states' thermal part by 5% on average (about threefold in a rate at 250 °C). They're less sure in the most crowded states, and at a top that is no saddle. On a conductor's layer the same fits are used, and are less sure, since they were made on insulators. They're corrected there by half of their mean miss on the clean face, for that precursor or else for others. Every site is taken to cover 0.2 nm², to match the calculated one, to ignore its neighbours and to trap each molecule that strikes it while it's empty. Desorption follows from that by detailed balance. “At once” marks a constant over kT/h, about 10¹³ s⁻¹, where this theory fails and no spread is given. A reaction's rate is how fast an unreacted site is converted for good, if that were its only reaction. A product can fall back until its by-product leaves, or until a further step uses it up, which is assumed to take a second. Only the time that a site spends unreacted is counted, so a rate can exceed that step's. A layer's group that leaves as a molecule counts as lost only once it's in the gas. An H atom that splits off an arriving molecule on a metal is assumed not to return. The rate includes the wait for a molecule, so it can't exceed the collisions, and methods that all reach that limit may still differ on the barrier. Tunnelling, other conformers and a weakly bound molecule's free gliding are left out, so the spread isn't the whole error. These are single steps on an ideal face, and not rates of growth.", "celsius": [150, 250, 350], "pressures_Pa": {"precursor": 10, "inhibitor": 100, "co-reactant": 100}}, "surfaces": {"Ru(0001)": {"is": "bare Ru(0001)", "work_function_eV": {"r²SCAN+rVV10": 5.15}}, "HfO₂": {"is": "amorphous HfO₂ with 6.7 OH per nm²", "note": "This is one patch of 1.2 nm² of one glass, whose sites differ from each other and from other patches'.", "slab's_band_edges_from_the_vacuum_eV": {"r²SCAN+rVV10": {"highest_filled": -5.69, "lowest_empty": -1.4}, "HSE06-D3(BJ)": {"highest_filled": -6.39, "lowest_empty": -1.07}}}}, "precursor_on_the_clean_surfaces": {"Ru(0001)": {"cell": "1.01 nm², 64 atoms before the gas, 3×3 k-points and 510 eV", "doubts": ["Some of these results are doubtful; see the notes after them."], "whole_molecule": {"held_by": "3 bonds between its Hf and the face's Ru and 3 bonds between its N and the face's Ru", "shortest_distances_Å": {"its Hf to the face's Ru": 2.85, "its N to the face's Ru": 2.22}, "its_most_stretched_bond": "Hf–N, by 5%", "bader_charge_of_the_bound_molecule_e": 0.01, "binding_energy_eV": {"r²SCAN+rVV10": -4.0, "rev-vdW-DF2": -3.24, "optB88-vdW": -3.21, "spread": "0.79 eV (20%)"}, "vibrations": "calculated", "desorption": {"log10_rate_constant_per_second": {"r²SCAN+rVV10": [-23.9, -14.8, -8.6], "rev-vdW-DF2": [-14.8, -7.4, -2.5], "optB88-vdW": [-14.5, -7.2, -2.3], "spread": [9.4, 7.6, 6.3]}}}, "fastest_reaction_by_r²SCAN+rVV10_at_250_C": {"equation": "Hf(NMe₂)₄ → C₈H₂₃HfN₄* + H*, by C–H scission", "doubts": ["Some of these results are doubtful; see the notes after them."], "sort": "scission of one of its C–H bonds", "lengths_at_its_top_Å": {"C–H, parting": 1.52}, "bader_charge_of_the_gas's_atoms_at_its_end_e": -0.48, "barrier_eV": {"r²SCAN+rVV10": 0.43, "rev-vdW-DF2": 0.4, "optB88-vdW": 0.49, "spread": "0.09 eV (21%)"}, "reaction_energy_eV": {"r²SCAN+rVV10": -4.51, "rev-vdW-DF2": -3.7, "optB88-vdW": -3.55, "spread": "0.96 eV (21%)"}, "vibrations": "calculated", "notes_on_the_results": {"doubts": ["On its path the molecule comes near its periodic image, so the values include that contact."]}}, "log10_rate_of_the_fastest_reaction_per_site_per_second": {"r²SCAN+rVV10": [4.1, 4.1, 4.0], "rev-vdW-DF2": [4.1, 4.1, 4.0], "optB88-vdW": [4.1, 4.1, 4.0], "spread": [0.0, 0.0, 0.0]}, "other_reactions": [{"equation": "Hf(NMe₂)₄ → Hf(NMe₂)₃* + NMe₂*", "doubts": ["Some of these results are doubtful; see the notes after them."], "r²SCAN+rVV10": {"reaction_energy_eV": -3.94}, "notes_on_the_results": {"doubts": ["At 250 °C its product mostly falls back.", "On its path the molecule comes near its periodic image, so the values include that contact."]}}], "notes_on_the_results": {"doubts": ["The bound molecule comes within 2.8 Å of its periodic image, so its energy includes that contact."]}}, "HfO₂": {"cell": "1.19 nm², 105 atoms before the gas, 1×1 k-points and 540 eV", "doubts": ["Some of these results are doubtful; see the notes after them."], "whole_molecule": {"held_by": "1 bond between its Hf and the face's O, 1 bond between its N and the face's Hf and 1 hydrogen bond between its N and the face's H", "shortest_distances_Å": {"its Hf to the face's O": 2.13, "its N to the face's Hf": 2.33, "its N to the face's H": 1.88}, "its_most_stretched_bond": "Hf–N, by 11%", "bader_charge_of_the_bound_molecule_e": 0.07, "binding_energy_eV": {"r²SCAN+rVV10": -2.19, "rev-vdW-DF2": -1.83, "optB88-vdW": -2.14, "HSE06-D3(BJ)": -2.18, "ωB97M-V": -2.24, "spread": "0.41 eV (19%)"}, "vibrations": "calculated", "desorption": {"log10_rate_constant_per_second": {"r²SCAN+rVV10": [-2.5, 2.2, 5.5], "rev-vdW-DF2": [1.7, 5.7, 8.3], "optB88-vdW": [-1.9, 2.7, 5.9], "HSE06-D3(BJ)": [-2.4, 2.3, 5.5], "ωB97M-V": [-3.2, 1.7, 5.0], "spread": [4.9, 4.0, 3.3]}}}, "fastest_reaction_by_r²SCAN+rVV10_at_250_C": {"equation": "O–H* + Hf(NMe₂)₄ → O–Hf(NMe₂)₃* + HNMe₂", "doubts": ["Some of these results are doubtful; see the notes after them."], "sort": "exchange of its NMe₂ with the face's O–H", "lengths_at_its_top_Å": {"O–H, parting": 1.1, "H–N, forming": 1.5, "Hf–O, forming": 2.56}, "barrier_eV": {"r²SCAN+rVV10": 0.13, "rev-vdW-DF2": 0.16, "optB88-vdW": 0.12, "HSE06-D3(BJ)": 0.13, "ωB97M-V": 0.11, "spread": "0.05 eV (38%)"}, "desorption_barrier_of_the_by_product_eV": {"r²SCAN+rVV10": 1.08, "rev-vdW-DF2": 0.94, "optB88-vdW": 1.08, "HSE06-D3(BJ)": 0.92, "ωB97M-V": 1.17, "spread": "0.25 eV (23%)"}, "vibrations": "calculated and estimated", "notes_on_the_results": {"doubts": ["Another proposed path, which might be lower, came to nothing in DFT."]}}, "log10_rate_of_the_fastest_reaction_per_site_per_second": {"r²SCAN+rVV10": [4.1, 4.1, 4.0], "rev-vdW-DF2": [4.1, 4.1, 3.9], "optB88-vdW": [4.1, 4.1, 4.0], "HSE06-D3(BJ)": [4.1, 4.1, 4.0], "ωB97M-V": [4.1, 4.1, 4.0], "spread": [0.0, 0.0, 0.1]}, "other_reactions": [{"equation": "Hf(NMe₂)₄ → HfC₈H₂₄N₄(H)*, with what it took from the face in brackets", "no_result": "DFT followed it, but its top, its product or its rate was unsound, so its values are left out. As calculated it wasn't clearly faster than those that are given, though it might be."}, {"equation": "Hf(NMe₂)₄ → Hf(NMe₂)₃* + NMe₂*", "no_result": "DFT followed it, but its top, its product or its rate was unsound, so its values are left out. As calculated it wasn't clearly faster than those that are given, though it might be."}], "notes_on_the_results": {"doubts": ["The face has rearranged under the bound molecule, in that 1 of its Hf–O bonds parted. The binding includes that, and no barrier to it was searched for."]}}}, "inhibitor_on_the_clean_surfaces": {"Ru(0001)": {"cell": "1.01 nm², 64 atoms before the gas, 3×3 k-points and 510 eV", "whole_molecule": {"held_by": "2 bonds between its N and the face's Ru and 5 bonds between its C and the face's Ru", "shortest_distances_Å": {"its N to the face's Ru": 2.07, "its C to the face's Ru": 2.12}, "its_most_stretched_bond": "N–C, by 7%", "bader_charge_of_the_bound_molecule_e": -0.5, "binding_energy_eV": {"r²SCAN+rVV10": -3.14, "rev-vdW-DF2": -2.76, "optB88-vdW": -2.58, "spread": "0.56 eV (18%)"}, "vibrations": "calculated", "desorption": {"log10_prefactor_per_second_at_250_C": 19.6, "log10_rate_constant_per_second": {"r²SCAN+rVV10": [-17.5, -10.4, -5.6], "rev-vdW-DF2": [-13.1, -6.8, -2.6], "optB88-vdW": [-11.0, -5.1, -1.1], "spread": [6.5, 5.3, 4.5]}}}, "fastest_reaction_by_r²SCAN+rVV10_at_250_C": {"equation": "IMe → C₅H₇N₂* + H*, by C–H scission", "doubts": ["Some of these results are doubtful; see the notes after them."], "sort": "scission of one of its C–H bonds", "lengths_at_its_top_Å": {"C–H, parting": 1.46}, "bader_charge_of_the_gas's_atoms_at_its_end_e": -0.5, "barrier_eV": {"r²SCAN+rVV10": 0.74, "rev-vdW-DF2": 0.68, "optB88-vdW": 0.62, "spread": "0.12 eV (16%)"}, "top_eV": {"r²SCAN+rVV10": -2.39, "rev-vdW-DF2": -2.08, "optB88-vdW": -1.97, "spread": "0.42 eV (18%)"}, "reaction_energy_eV": {"r²SCAN+rVV10": -3.33, "rev-vdW-DF2": -2.96, "optB88-vdW": -2.88, "spread": "0.45 eV (14%)"}, "vibrations": "calculated", "log10_prefactor_per_second_at_250_C": 14.3, "notes_on_the_results": {"doubts": ["By r²SCAN+rVV10 at 250 °C its H could return within a second, so its rate holds only if that H is carried off.", "Its reaction energy is that of a lower form of the product, to which no way was calculated."]}}, "log10_rate_of_the_fastest_reaction_per_site_per_second": {"r²SCAN+rVV10": [5.4, 5.4, 5.3], "rev-vdW-DF2": [5.4, 5.4, 5.3], "optB88-vdW": [5.4, 5.4, 5.3], "spread": [0.0, 0.0, 0.0]}}, "HfO₂": {"cell": "1.19 nm², 105 atoms before the gas, 1×1 k-points and 540 eV", "whole_molecule": {"held_by": "1 bond between its C and the face's Hf", "shortest_distances_Å": {"its C to the face's Hf": 2.48}, "bader_charge_of_the_bound_molecule_e": 0.09, "binding_energy_eV": {"r²SCAN+rVV10": -1.7, "rev-vdW-DF2": -1.5, "optB88-vdW": -1.74, "HSE06-D3(BJ)": -1.81, "ωB97M-V": -1.78, "spread": "0.31 eV (18%)"}, "vibrations": "calculated", "desorption": {"log10_prefactor_per_second_at_250_C": 17.8, "log10_rate_constant_per_second": {"r²SCAN+rVV10": [-0.9, 2.7, 5.1], "rev-vdW-DF2": [1.5, 4.6, 6.7], "optB88-vdW": [-1.3, 2.4, 4.8], "HSE06-D3(BJ)": [-2.2, 1.6, 4.2], "ωB97M-V": [-1.9, 1.9, 4.5], "spread": [3.7, 3.0, 2.5]}}}, "fastest_reaction_by_r²SCAN+rVV10_at_250_C": {"equation": "O–H* + IMe → O* and (IMe·H)* (one of its paths)", "doubts": ["Some of these results are doubtful; see the notes after them."], "sort": "protonation of its carbene by the face's O–H", "lengths_at_its_top_Å": {"O–H, parting": 1.13, "H–C, forming": 1.52}, "bader_charge_of_the_gas's_atoms_at_its_end_e": 0.69, "barrier_eV": {"r²SCAN+rVV10": 0.4, "rev-vdW-DF2": 0.29, "optB88-vdW": 0.32, "HSE06-D3(BJ)": 0.38, "ωB97M-V": 0.58, "spread": "0.29 eV (72%)"}, "top_eV": {"r²SCAN+rVV10": -1.3, "rev-vdW-DF2": -1.21, "optB88-vdW": -1.42, "HSE06-D3(BJ)": -1.43, "ωB97M-V": -1.2, "spread": "0.23 eV (18%)"}, "reaction_energy_eV": {"r²SCAN+rVV10": -1.86, "rev-vdW-DF2": -1.78, "optB88-vdW": -2.04, "HSE06-D3(BJ)": -1.9, "ωB97M-V": -1.8, "spread": "0.26 eV (14%)"}, "vibrations": "calculated", "log10_prefactor_per_second_at_250_C": 13.1, "notes_on_the_results": {"doubts": ["By r²SCAN+rVV10 at 250 °C its product mostly falls back, so its rate rests on the assumed further step, and would be higher if that is quicker."]}}, "log10_rate_of_the_fastest_reaction_per_site_per_second": {"r²SCAN+rVV10": [2.1, 1.8, 1.4], "rev-vdW-DF2": [3.6, 2.9, 1.2], "optB88-vdW": [3.9, 3.3, 2.7], "HSE06-D3(BJ)": [1.3, 1.1, 1.0], "ωB97M-V": [0.6, 0.5, 0.5], "spread": [3.3, 2.8, 2.2]}, "other_reactions": [{"equation": "O–H* + IMe → O* and (IMe·H)* (one of its paths)", "doubts": ["Some of these results are doubtful; see the notes after them."], "r²SCAN+rVV10": {"reaction_energy_eV": -1.51}, "notes_on_the_results": {"doubts": ["No barrier was found.", "At 250 °C its product mostly falls back.", "Its reaction energy is that of a lower form of the product, to which no way was calculated."]}}]}}, "inhibitor_layers": {"Ru(0001)": {"form": "a layer of C₅H₇N₂ from IMe, held by C–Ru bonds (IMe → C₅H₇N₂* + ½ H₂)", "molecules_in_the_cell": 6, "molecules_per_nm2": 3.8, "height_Å": 5.3, "bonds_to_the_face": {"C–Ru": {"for_each_molecule": 2.2, "mean_Å": 2.13}}, "share_of_the_face_hidden_from_above": 0.98, "widest_opening_from_above_Å": 0.9, "widest_opening_with_one_missing_Å": 2.9, "energy_of_adding_the_first_eV": {"r²SCAN+rVV10": -2.67, "rev-vdW-DF2": -2.42, "optB88-vdW": -2.41, "spread": "0.26 eV (10%)"}, "loss_by_H₂O": {"equation": "C₅H₇N₂* + H₂O → IMe + OH* (one of its paths)", "doubts": ["Some of these results are doubtful; see the notes after them."], "top_eV": {"r²SCAN+rVV10": 1.03, "rev-vdW-DF2": 1.21, "optB88-vdW": 1.26, "spread": "0.23 eV (22%)"}, "reaction_energy_with_the_by_product_in_the_gas_eV": {"r²SCAN+rVV10": 1.43, "rev-vdW-DF2": 1.29, "optB88-vdW": 1.29, "spread": "0.14 eV (10%)"}, "vibrations": "calculated", "notes_on_the_results": {"doubts": ["A stretch of its way has no located saddle, and a higher one may lie there.", "The layer is crowded, in that its weakest molecule gains 1.6 eV less than a lone one in r²SCAN+rVV10. Any one molecule's loss can relieve that, so a fast loss may only thin the layer."]}}}, "HfO₂": {"form": "a layer of C₅H₉N₂ from IMe, in place of some of the face's H (IMe + H* → C₅H₉N₂*)", "doubts": ["Some of these results are doubtful; see the notes after them."], "molecules_in_the_cell": 1, "molecules_per_nm2": 0.8, "height_Å": 2.0, "share_of_the_face_hidden_from_above": 0.33, "widest_opening_from_above_Å": 7.9, "face's_protons_left_in_the_cell": {"O–H": 7}, "energy_of_adding_the_first_eV": {"r²SCAN+rVV10": -1.89, "rev-vdW-DF2": -1.8, "optB88-vdW": -2.07, "HSE06-D3(BJ)": -1.92, "ωB97M-V": -1.84, "spread": "0.27 eV (14%)"}, "notes_on_the_results": {"doubts": ["The layer that we call full hides 33% of the face, not counting the face's own groups, and has an opening 7.9 Å wide. One more molecule can be added, and only our criterion on its energy stops the layer there."]}}}, "precursor_on_a_full_layer": {"Ru(0001)": {"cell": "1.57 nm², with 184 atoms in the slab and its layer, 2×2 k-points and a cutoff of 510 eV", "not_searched": ["No attack on the inhibitor was searched, since none of the usual sorts suits it and this precursor."], "whole_molecule": {"held_by": "no bond or hydrogen bond, going by distances", "shortest_distances_Å": {"its H to an inhibitor's H": 2.09}, "height_of_its_Hf_above_the_undisturbed_layer's_highest_heavy_atom_Å": 3.7, "bader_charge_of_the_bound_molecule_e": -0.01, "binding_energy_eV": {"r²SCAN+rVV10": -0.74, "rev-vdW-DF2": -0.59, "optB88-vdW": -0.87, "spread": "0.28 eV (38%)"}, "vibrations": "estimated", "desorption": {"log10_rate_constant_per_second": {"r²SCAN+rVV10": [11.6, "at once", "at once"], "rev-vdW-DF2": ["at once", "at once", "at once"], "optB88-vdW": [10.0, 11.8, 12.9]}}}, "fastest_reaction_by_r²SCAN+rVV10_at_250_C": {"equation": "Hf(NMe₂)₄ → C₈H₂₃HfN₄* + H*, by C–H scission", "doubts": ["Its way in between the inhibitors wasn't followed all the way from the gas, and may have a higher point.", "Some of these results are doubtful; see the notes after them."], "sort": "scission of one of its C–H bonds", "lengths_at_its_top_Å": {"C–H, parting": 1.89}, "barrier_eV": {"r²SCAN+rVV10": 3.0, "rev-vdW-DF2": 3.06, "optB88-vdW": 3.06, "spread": "0.06 eV (2%)"}, "top_eV": {"r²SCAN+rVV10": 2.26, "rev-vdW-DF2": 2.46, "optB88-vdW": 2.19, "spread": "0.27 eV (12%)"}, "reaction_energy_eV": {"r²SCAN+rVV10": 0.51, "rev-vdW-DF2": 0.72, "optB88-vdW": 0.42, "spread": "0.30 eV (59%)"}, "vibrations": "estimated", "log10_prefactor_per_second_at_250_C": 10.7, "notes_on_the_results": {"doubts": ["Its product has a HfC₈H₂₃N₄ with no bond to the face or the layer. Whether that would stay wasn't calculated."]}}, "log10_rate_of_the_fastest_reaction_per_site_per_second": {"r²SCAN+rVV10": [-30.2, -25.3, -21.9], "rev-vdW-DF2": [-32.5, -27.2, -23.5], "optB88-vdW": [-29.3, -24.6, -21.3], "spread": [3.2, 2.6, 2.2]}}, "HfO₂": {"note": "These take the layer as given, though r²SCAN+rVV10 doesn't show it to stay at 250 or 350 °C.", "cell": "1.19 nm², with 120 atoms in the slab and its layer, 1×1 k-points and a cutoff of 540 eV", "doubts": ["Some of these results are doubtful; see the notes after them."], "not_searched": ["No attack on the inhibitor was searched, since none of the usual sorts suits it and this precursor.", "The clean face's reaction Hf(NMe₂)₄ → Hf(NMe₂)₃* + NMe₂* wasn't searched here."], "whole_molecule": {"held_by": "bonding of its Hf to the face's O and bonding of its N to the face's Hf", "shortest_distances_Å": {"its Hf to the face's O": 2.14, "its N to the face's Hf": 2.26}, "height_of_its_Hf_above_the_undisturbed_layer's_highest_heavy_atom_Å": 1.1, "bader_charge_of_the_bound_molecule_e": 0.02, "binding_energy_eV": {"r²SCAN+rVV10": -2.17, "rev-vdW-DF2": -1.68, "optB88-vdW": -2.13, "HSE06-D3(BJ)": -2.13, "ωB97M-V": -2.4, "spread": "0.72 eV (33%)"}, "vibrations": "estimated", "desorption": {"log10_prefactor_per_second_at_250_C": 23.1, "log10_rate_constant_per_second": {"r²SCAN+rVV10": [-1.4, 3.3, 6.5], "rev-vdW-DF2": [4.4, 8.0, 10.4], "optB88-vdW": [-0.9, 3.7, 6.8], "HSE06-D3(BJ)": [-1.0, 3.6, 6.7], "ωB97M-V": [-4.2, 1.0, 4.5], "spread": [8.6, 7.0, 5.9]}}}, "fastest_reaction_by_r²SCAN+rVV10_at_250_C": {"equation": "O–H* + Hf(NMe₂)₄ → O–Hf(NMe₂)₃* + HNMe₂", "sort": "exchange of its NMe₂ with the face's O–H", "lengths_at_its_top_Å": {"O–H, parting": 1.16, "H–N, forming": 1.39, "Hf–O, forming": 2.7}, "barrier_eV": {"r²SCAN+rVV10": 0.12, "rev-vdW-DF2": 0.08, "optB88-vdW": 0.14, "HSE06-D3(BJ)": 0.15, "ωB97M-V": 0.27, "spread": "0.19 eV (158%)"}, "top_eV": {"r²SCAN+rVV10": -2.05, "rev-vdW-DF2": -1.6, "optB88-vdW": -1.99, "HSE06-D3(BJ)": -1.98, "ωB97M-V": -2.14, "spread": "0.54 eV (26%)"}, "reaction_energy_with_the_by_product_in_the_gas_eV": {"r²SCAN+rVV10": -2.26, "rev-vdW-DF2": -1.9, "optB88-vdW": -2.22, "HSE06-D3(BJ)": -2.32, "ωB97M-V": -2.42, "spread": "0.52 eV (23%)"}, "desorption_barrier_of_the_by_product_eV": {"r²SCAN+rVV10": 1.12, "rev-vdW-DF2": 0.98, "optB88-vdW": 1.12, "HSE06-D3(BJ)": 1.05, "ωB97M-V": 1.21, "spread": "0.23 eV (21%)"}, "vibrations": "estimated", "log10_prefactor_per_second_at_250_C": 12.9}, "log10_rate_of_the_fastest_reaction_per_site_per_second": {"r²SCAN+rVV10": [4.1, 4.1, 4.0], "rev-vdW-DF2": [4.1, 4.1, 4.0], "optB88-vdW": [4.1, 4.1, 4.0], "HSE06-D3(BJ)": [4.1, 4.1, 4.0], "ωB97M-V": [4.1, 4.1, 4.0], "spread": [0.0, 0.0, 0.0]}, "other_reactions": [{"equation": "Hf(NMe₂)₄ → HfC₈H₂₄N₄(H)*, with what it took from the face in brackets", "doubts": ["Some of these results are doubtful; see the notes after them."], "r²SCAN+rVV10": {"reaction_energy_eV": -2.46}, "notes_on_the_results": {"doubts": ["At 250 °C its product mostly falls back.", "Other bonds changed too, or an inhibitor was pushed up, and the energies include that."]}}], "notes_on_the_results": {"doubts": ["The bound precursor comes within 2.8 Å of its periodic image, so its energy includes that contact."]}}}, "precursor_on_a_layer_with_one_molecule_missing": {"Ru(0001)": {"cell": "1.57 nm², with 170 atoms in the slab and its layer, 2×2 k-points and a cutoff of 510 eV", "not_searched": ["No attack on the inhibitor was searched, since none of the usual sorts suits it and this precursor."], "whole_molecule": {"held_by": "no bond or hydrogen bond, going by distances", "shortest_distances_Å": {"its H to an inhibitor's H": 2.08}, "height_of_its_Hf_above_the_undisturbed_layer's_highest_heavy_atom_Å": 2.0, "bader_charge_of_the_bound_molecule_e": -0.04, "binding_energy_eV": {"r²SCAN+rVV10": -1.08, "rev-vdW-DF2": -0.85, "optB88-vdW": -1.22, "spread": "0.37 eV (34%)"}, "vibrations": "estimated", "desorption": {"log10_prefactor_per_second_at_250_C": 19.1, "log10_rate_constant_per_second": {"r²SCAN+rVV10": [7.6, 9.8, 11.3], "rev-vdW-DF2": [10.3, 12.0, 13.1], "optB88-vdW": [5.9, 8.4, 10.1], "spread": [4.4, 3.6, 3.0]}}}, "fastest_reaction_by_r²SCAN+rVV10_at_250_C": {"equation": "Hf(NMe₂)₄ → C₈H₂₃HfN₄* + H*, by C–H scission", "doubts": ["Some of these results are doubtful; see the notes after them."], "sort": "scission of one of its C–H bonds", "lengths_at_its_top_Å": {"C–H, parting": 1.56}, "barrier_eV": {"r²SCAN+rVV10": 1.3, "rev-vdW-DF2": 1.39, "optB88-vdW": 1.48, "spread": "0.18 eV (14%)"}, "top_eV": {"r²SCAN+rVV10": 0.22, "rev-vdW-DF2": 0.53, "optB88-vdW": 0.26, "spread": "0.31 eV (141%)"}, "reaction_energy_eV": {"r²SCAN+rVV10": -0.83, "rev-vdW-DF2": -0.38, "optB88-vdW": -0.58, "spread": "0.45 eV (54%)"}, "vibrations": "estimated", "log10_prefactor_per_second_at_250_C": 10.8, "notes_on_the_results": {"doubts": ["By r²SCAN+rVV10 at 250 °C its H could return within a second, so its rate holds only if that H is carried off."]}}, "log10_rate_of_the_fastest_reaction_per_site_per_second": {"r²SCAN+rVV10": [-5.8, -5.5, -5.3], "rev-vdW-DF2": [-9.5, -8.6, -7.9], "optB88-vdW": [-6.3, -6.0, -5.7], "spread": [3.7, 3.1, 2.6]}}, "HfO₂": "The cell holds one molecule, so this is the clean surface."}, "comparison": {"about": "These are calculated steps on ideal slabs, and no forecast of whether or where a film grows, even where the methods agree. A rule that we built on such steps called 22 of 50 published cases of selective deposition rightly (44%), where always saying “no selectivity” gets 25. What follows comes from the same states as the rates above. The precursor's uptake is how often an empty site gains it for at least a second. Where the bound molecule stays that long, every collision is assumed to count, less any that a calculated saddle before that state turns back. Otherwise it's the collisions times the chance of its likeliest reaction that leaves its central atom there. It has a range where a product can fall back or carry that atom off, or where the whole molecule, if it ignored its neighbours, would fill most sites but leaves within a second, as the further step that uses that state up takes a second or no time. Where r²SCAN+rVV10 has a by-product leave within that second, its calculated exit is the further step, and gives no range. By our own criterion the inhibitor stays where a lone molecule takes the layer's form within 100 s at 100 Pa, and then can't return to the gas within a second. A form that loses an H to a metal, or an acidic one to a bare metallic nitride's N or a metal's adsorbed O (whose hop to the metal is assumed), stays instead unless it's over 0.2 eV uphill in free energy, with that H adsorbed or gone as H₂ at 0.1 Pa, and always where we lack the H's energy. The layer is then taken to be complete, unless heat removes one of its molecules, or takes one over the top of a scission on a metal (other than a β hydrogen's), within a second, which may only thin it, and the precursor then has no rate. Nor has it where a form that wouldn't last crosses such a top, or loses one of two fragments other than H, sooner than it returns to the gas. Otherwise, where no form stays the surface is taken to be clean, though a few molecules may still break there, and where only another form does, whose layer wasn't calculated, the precursor has no rate. A layer is full by our own cut-off on what a further molecule gains, and a missing molecule's site is as it was before the inhibitor came. Further bonds, cross-links and reactions of a molecule's leftover ligands are left out, and only a few sorts of loss were searched. A form that has given off a by-product is assumed not to return, though on a hydroxylated oxide it might, by taking a neighbouring OH's proton.", "the_inhibitor's_fate": {"Ru(0001)": {"note": "These leave out its decomposition, which has no calculated rate.", "r²SCAN+rVV10": ["stays unless it decomposes", "stays unless it decomposes", "stays unless it decomposes"], "rev-vdW-DF2": ["stays unless it decomposes", "stays unless it decomposes", "stays unless it decomposes"], "optB88-vdW": ["stays unless it decomposes", "stays unless it decomposes", "stays unless it decomposes"]}, "HfO₂": {"note": "These leave out its decomposition, which has no calculated rate.", "r²SCAN+rVV10": ["stays", "doesn't stay", "doesn't stay"], "rev-vdW-DF2": ["stays", "doesn't stay", "doesn't stay"], "optB88-vdW": ["stays", "stays", "doesn't stay"], "HSE06-D3(BJ)": ["stays", "doesn't stay", "doesn't stay"], "ωB97M-V": ["stays", "doesn't stay", "doesn't stay"]}}, "log10_of_the_precursor's_uptake_on_Ru(0001)_over_that_on_HfO₂": {"without the inhibitor": {"r²SCAN+rVV10": [0.0, 0.0, 0.0], "rev-vdW-DF2": [0.0, 0.0, 0.2], "optB88-vdW": [0.0, 0.0, 0.0], "spread": [0.0, 0.0, 0.2]}}, "at_250_C": {"the inhibitor": "By r²SCAN+rVV10, on Ru(0001) the inhibitor stays unless it decomposes, and on HfO₂ it doesn't stay. On Ru(0001) no rate is given for the layer's loss by heat. By optB88-vdW, on HfO₂ it stays.", "without the inhibitor": "By r²SCAN+rVV10, on Ru(0001) the precursor binds by 4.0 eV and stays, and is assumed to be taken up at every collision, which is an upper limit, as any barrier on its way in is left out. On HfO₂ the precursor is taken up by reacting (O–H* + Hf(NMe₂)₄ → O–Hf(NMe₂)₃* + HNMe₂), at about 10^4 s⁻¹. Its calculated uptake is within tenfold on the two by all 3 methods. It's over 1 s⁻¹ on both by all 3 methods."}}, "run_times": {"about": "Measured hours of all the calculations that this pair draws on, most of which other records share. A card is a GPU.", "programs": ["dft", "dft", "PET-MAD-S 1.6.0", "simple-dftd3 1.7"], "r²SCAN+rVV10": {"core_hours": 1886.56}, "rev-vdW-DF2": {"core_hours": 243.32}, "optB88-vdW": {"core_hours": 246.19}, "HSE06-D3(BJ)": {"core_hours": 26.9, "card_hours": 0.12}, "ωB97M-V": {"core_hours": 89.24, "card_hours": 0.27}, "searches, and other runs": {"core_hours": 423.2, "card_hours": 0.25}}}